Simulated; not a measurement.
{"formula": "NdTmS3", "space_group": "P2_1/m", "property": "relaxed structure and formation energy", "method": {"name": "r²SCAN", "program": "our DFT code", "known_error": "On compounds of trivalent lanthanides with 4f in the core in our tests, it missed measured volumes by 1.5% and five formation enthalpies by 0.1 eV per atom on average. Its competing phases and elements may have used any of our builds. Put on one zero, their energies agreed within 0.13 meV per atom in nine of ten, but about one magnetic run in fifty ended in another state."}, "notes": ["A learned potential took the relaxation's first steps, and DFT finished it. No distortion of lower symmetry was looked for, except any that an order of spins or orbitals brings, so the crystal may be unstable against one.", "The hull is built from a list of measured and predicted phases of these elements, in the same method. Most of those were relaxed by a learned potential and then loosely by DFT, which in a few left the potential's cell as it was.", "A label such as Nd1 counts that element's sites, in the structure's order.", "The formation energy is relative to double hcp Nd, hcp Tm (taken without spin, though weak 5d moments would lower that metal by about 25 meV per atom in r²SCAN with 4f frozen) and orthorhombic S₈.", "A real form can lie above another if it is made at high pressure or temperature. DFT can also misrank two forms, as r²SCAN puts rutile above anatase, and hcp Co above bcc.", "Nd and Tm are calculated as trivalent, with their 4f electrons held in the core, so those moments and levels are left out. Their PAW files are pslibrary's, regenerated with an added f projector that was set by agreement with VASP.", "Holding 4f in the core leaves false steps in formation energy from one lanthanide to the next. The energy above the hull mostly cancels these steps. A frozen 4f shell overstates the lanthanides' contraction. In our r²SCAN tests against measured cells, insulators' volumes were typically 2% too large with Pr or Nd and 1 to 2% too small with Dy to Tm, against 0.5% too large with Y, La or Lu. Tm's empty 4f level may really lie below the conduction band, and narrow the gap."], "values": {"formation_energy_eV_per_atom": -2.408, "energy_above_hull_meV_per_atom": 8, "band_gap_eV": 0.94, "gap_is_direct": true, "least_direct_gap_eV": 0.94, "density_g_per_cm3": 5.99, "volume_Å3_per_atom": 22.71, "magnetic_order_without_4f_moments": "none", "dimensions_of_bonding": 3, "is_polar": false, "nearest_neighbours_Å": {"Tm–S": 2.6, "Nd–S": 2.82}, "neighbours": {"Nd1 and Nd2": "8 S at 2.82 to 3.36 Å", "Nd3": "8 S (1 at 2.90, 2 at 2.94 and 5 at 2.96 Å)", "Nd4": "8 S (7 at 2.88 to 3.00 and 1 at 3.48 Å) [1 more S at 3.98 Å]", "Tm1 and Tm3": "6 S at 2.60 to 2.78 Å [TmS₆ octahedron, angles 84 to 101°]", "Tm2": "7 S at 2.69 to 2.91 Å", "Tm4": "7 S at 2.69 to 2.91 Å", "S1 and S3": "2 Tm at 2.60 to 2.64 Å and 2 Nd at 2.82 to 2.96 Å", "S2, S6, S9 and S10": "1 Tm at 2.65 to 2.91 Å and 4 Nd at 2.87 to 3.05 Å", "S4 and S8": "4 Tm at 2.69 to 2.91 Å and 1 Nd at 3.00 to 3.36 Å", "S5": "2 Tm at 2.60 Å (99° apart) and 3 Nd (1 at 2.90, 1 at 3.12 and 1 at 3.48 Å)", "S7": "3 Tm (1 at 2.69 and 2 at 2.77 Å) and 2 Nd at 2.95 Å", "S11": "3 Tm (2 at 2.72 and 1 at 2.88 Å) and 2 Nd at 2.91 Å", "S12": "2 Tm at 2.78 Å and 3 Nd (1 at 2.96 and 2 at 3.01 Å)"}, "shortest_distances_of_other_pairs_Å": {"Tm–Tm": 3.69, "Nd–Tm": 3.84, "Nd–Nd": 3.94}, "lowest_mixture_of_other_formulas": [{"formula": "NdTm3S6", "space_group": "P2_1/m", "share_of_atoms": 0.667, "formation_energy_eV_per_atom": -2.42, "structure_is_from": "the Materials Project"}, {"formula": "Nd2S3", "space_group": "Pnma", "share_of_atoms": 0.333, "formation_energy_eV_per_atom": -2.39, "structure_is_from": "the Materials Project"}], "energy_above_that_mixture_meV_per_atom": 1}, "structure": {"cell": {"a": 10.987, "b": 3.937, "c": 21.419, "beta": 101.37}, "sites": [["Nd", "2e", 0.0888, 0.25, 0.3631], ["Nd", "2e", 0.2015, 0.25, 0.0372], ["Nd", "2e", 0.307, 0.25, 0.2332], ["Nd", "2e", 0.6953, 0.25, 0.2663], ["Tm", "2e", 0.031, 0.25, 0.8514], ["Tm", "2e", 0.1805, 0.25, 0.5456], ["Tm", "2e", 0.4466, 0.25, 0.9165], ["Tm", "2e", 0.5226, 0.25, 0.5876], ["S", "2e", 0.0363, 0.25, 0.2289], ["S", "2e", 0.1267, 0.25, 0.663], ["S", "2e", 0.2549, 0.25, 0.8235], ["S", "2e", 0.364, 0.25, 0.4645], ["S", "2e", 0.4533, 0.25, 0.1344], ["S", "2e", 0.4955, 0.25, 0.7198], ["S", "2e", 0.6434, 0.25, 0.0139], ["S", "2e", 0.6575, 0.25, 0.4013], ["S", "2e", 0.7486, 0.25, 0.6731], ["S", "2e", 0.7964, 0.25, 0.865], ["S", "2e", 0.9152, 0.25, 0.537], ["S", "2e", 0.9417, 0.25, 0.0554]], "relaxed_in": "r²SCAN", "before_relaxation": {"source": "a calculated one from the Materials Project", "space_group": "P2_1/m", "cell": {"a": 10.984, "b": 3.936, "c": 21.411, "beta": 101.38}, "sites": [["Nd", "2e", 0.0905, 0.25, 0.3632], ["Nd", "2e", 0.2014, 0.25, 0.037], ["Nd", "2e", 0.308, 0.25, 0.233], ["Nd", "2e", 0.6963, 0.25, 0.266], ["Tm", "2e", 0.03, 0.25, 0.8513], ["Tm", "2e", 0.1799, 0.25, 0.546], ["Tm", "2e", 0.4465, 0.25, 0.9166], ["Tm", "2e", 0.5222, 0.25, 0.5876], ["S", "2e", 0.0374, 0.25, 0.229], ["S", "2e", 0.1256, 0.25, 0.6632], ["S", "2e", 0.2542, 0.25, 0.8238], ["S", "2e", 0.3642, 0.25, 0.4643], ["S", "2e", 0.4537, 0.25, 0.1343], ["S", "2e", 0.4944, 0.25, 0.7201], ["S", "2e", 0.6435, 0.25, 0.0138], ["S", "2e", 0.6581, 0.25, 0.4011], ["S", "2e", 0.7475, 0.25, 0.6733], ["S", "2e", 0.7958, 0.25, 0.8652], ["S", "2e", 0.9145, 0.25, 0.5369], ["S", "2e", 0.9419, 0.25, 0.0553]]}}, "notes_on_the_results": {"notes": ["Through its 8 S, each Nd shares faces with 3 to 5 Nd and 0 to 1 Tm, edges with 0 to 2 Nd and 4 to 6 Tm, and corners with 3 to 6 Nd and 2 to 5 Tm. Through its 6 to 7 S, each Tm shares faces with 0 to 1 Nd and 0 to 1 Tm, edges with 4 to 6 Nd and 2 to 4 Tm, and corners with 1 to 6 Nd and 1 to 4 Tm.", "The crystal lies 8 meV per atom above another structure of this formula, one built by analogy with a form of NdLuS₃, in space group Cmcm. That structure has a formation energy of −2.416 eV per atom and 23.3 Å³ per atom, and is listed with 10 atoms in its primitive cell. On its own mesh of k-points, that structure's gap is 1.1 eV in r²SCAN.", "The relaxed crystal is itself among the listed phases, one from the Materials Project, and the Materials Project or the COD lists a sample in its space group.", "No moments survive from a start with parallel spins.", "The band gap is direct, at Γ.", "At its size, the gap in r²SCAN is typically 20 to 40% too narrow, by our tests, and can be under half the real one."]}, "run_times": {"relaxation_and_ground_state": ["The learned potential PET-OMat, first guess at the structure, which DFT may not use (40 atoms): 8 s on 4 vCPUs (AMD EPYC).", "Our DFT code, r²SCAN single point, 3 runs (40 atoms): from 14 s (12 k-points, spin-polarised) to 27 s (64 k-points) on 16 vCPUs (AMD EPYC), summing to 62 s.", "Our DFT code, r²SCAN relaxation (40 atoms, 24 k-points, 6 steps): 24 s on 16 vCPUs (AMD EPYC).", "Our DFT code, r²SCAN single point with band energies, 2 runs (40 atoms, 24 k-points): 17 s (bands at 5 k-points) and 50 s (bands at 65 k-points) on 16 vCPUs (AMD EPYC).", "Together these used 41 vCPU-minutes."]}}